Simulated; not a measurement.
{"formula": "La2RhGe2", "space_group": "C2/m", "property": "orbital make-up of the electronic states", "method": {"name": "r²SCAN, with Löwdin's projections of the states", "program": "our DFT code", "known_error": "In our tests on 61 crystals, our DFT code and VASP agreed within 0.05 eV on a centre and 1 point on a share nine times in ten, but another choice of orbitals often changes a share by 10 to 60% of itself, and typically moves a centre by 0.1 eV, or by 0.3 for an early metal's d and 0.7 for a metal's p."}, "notes": ["Our DFT code projects the states on free atoms' orbitals, made orthogonal by Löwdin's method, and our own script averages over energy, so counts and shares are approximate.", "A shell's centre is the mean energy of the middle 80% of its filled states, over all its element's atoms, and its marks are the means around their 10% and 90% points. Its count includes its share of the bonds, so a formally empty shell has one too.", "Energies are from the Fermi level, and states are counted down to −12 eV, or −17 for La 5d, Ge 4s and Ge 4p. A shell may have gaps between its marks, so its centre is a mean and needn't be a level. Weight in a distant band can pull a mark far out, and the centre too.", "Densities of states are of both spins, and are converged to about 5%, except beside narrow peaks and in dips. Those at the Fermi level are averaged over about 0.1 eV, so beside a steep edge they take in its tail.", "The rest of the states lies in shells that aren't named, such as most elements' outer s, or in no orbital, as between the atoms. Most metals' empty p shells aren't projected on, so their neighbours' counts and shares take in part of that weight.", "The d shell of La is wide enough to take in part of the neighbours' states, so its weight in the filled states and at the Fermi level can be too high.", "The f shell of La is empty in the free atom, so its count is mixed in from other states, and its weight in the filled states and at the Fermi level depends much on the projection."], "caution": "The crystal's structure or ground state is in some doubt; see the notes after the results.", "values": {"filled_shells": {"La 5d": {"electrons_per_atom": 2.0, "centre_eV": -2.2, "lower_mark_eV": -6.8, "upper_mark_eV": -0.3}, "La 4f": {"electrons_per_atom": 0.2, "centre_eV": -1.49, "lower_mark_eV": -4.2, "upper_mark_eV": -0.2}, "Rh 4d": {"electrons_per_atom": 8.3, "centre_eV": -2.33, "lower_mark_eV": -3.5, "upper_mark_eV": -1.0}, "Ge 4s": {"electrons_per_atom": 1.3, "centre_eV": -8.34, "lower_mark_eV": -9.7, "upper_mark_eV": -5.2}, "Ge 4p": {"electrons_per_atom": 2.9, "centre_eV": -2.27, "lower_mark_eV": -4.8, "upper_mark_eV": -0.5}}, "states_at_the_fermi_level_per_eV_per_atom": 0.65, "mean_states_per_eV_per_atom_in_ranges_from_the_fermi_level": {"−1.5 to 0 eV": 0.8, "−0.3 to 0 eV": 0.71, "0 to 0.3 eV": 0.43, "0 to 1.5 eV": 0.62}, "shares_at_the_fermi_level_percent": {"La 5d": 38, "Ge 4p": 31, "Rh 4d": 18, "La 4f": 5, "Ge 4s": 1, "the rest": 6}, "states_at_the_fermi_level_per_eV_per_atom_of_its_element": {"La 5d": 0.62, "La 4f": 0.088, "Rh 4d": 0.6, "Ge 4s": 0.018, "Ge 4p": 0.51}}, "structure": {"cell": {"a": 11.28, "b": 4.295, "c": 11.374, "beta": 118.09}, "sites": [["La", "4i", 0.0963, 0, 0.3899], ["La", "4i", 0.2918, 0, 0.8569], ["Rh", "4i", 0.446, 0, 0.1965], ["Ge", "4i", 0.0453, 0, 0.9182], ["Ge", "4i", 0.3863, 0, 0.3876]], "relaxed_in": "r²SCAN", "starting_structure": "a calculated one from the Alexandria database"}, "ground_state": {"method": "r²SCAN", "program": "our DFT code", "energy_above_hull_meV_per_atom": 16, "magnetic_order": "none"}, "notes_on_the_results": {"notes": ["Within 1.5 eV of the Fermi level the density of states, per eV and atom and averaged over about 0.1 eV, is highest (1.10) at −1.35 eV. It stays above half of that from −1.58 to −0.43 eV, which reaches beyond those 1.5 eV. Within 1.5 eV of the Fermi level it is lowest (0.37) at +0.35 eV.", "The remaining notes are on the crystal's structure and ground state.", "Learned potentials relaxed some other structures of this formula and put them higher, and DFT didn't calculate them, so one may still be lower."]}, "run_times": {"this_property": ["Our DFT code, r²SCAN single point with density of states (10 atoms, 9×9×9 k-mesh, 17×17×17 k-mesh for the density of states): 2.7 min on 16 vCPUs (AMD EPYC)."]}}